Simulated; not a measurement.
{"series": "On HfF₄(-111), one Hf atom takes one Me₂amd after another", "what_changes": "their number", "about": "These values are gathered from the members' own records, and the series may have further members that aren't given here. A pair of members is compared in the methods that have both. The methods disagree on it if two put it in opposite orders, each by more than any stated margin, and it's otherwise too close to tell if one is within that margin. Signs are counted likewise. A percentage is null where the mean size is within the margin. Agreement between methods doesn't show that they're right.", "quantities": [{"quantity": "the energy to take up the last ligand from its acid, in eV", "methods_and_checks": ["A model of a step in thermal atomic layer etching. Materials and reagents are varied systematically, so this pair needn't be a known or workable etch. Each value is the energy of its equation's right side less the left, so a large positive one is a very unfavourable step. What isn't in square brackets is a gas. Each gas is the one written molecule, though some would condense or form dimers, as those of Al and Ga do strongly. Plane-wave PAW DFT, with no zero-point terms. Learned potentials proposed the structures, r²SCAN+rVV10 converged them, and any other method is a single point on those. RPBE has no dispersion term, so can put a state that dispersion binds, as it does a large adsorbed molecule, far too high. This sort missed our check against the temperatures at which chlorosilanes and TiCl₄ begin to etch fluoride powders, which tests only an order. Over 17 cases, the energy of an atom's whole removal from one flat face in r²SCAN+rVV10 put 28 of 38 like pairs (74%) in the measured order, where the mark was 75% and chance gives 50%. Those cases rest on seven slabs, and no other ligand or sort of surface was tested. With two or more ligands on the atom, one search alone can miss a far lower form. "], "members": [{"member": "1", "note": "[surface] + H(Me₂amd) → [Hf with 1 Me₂amd] + HF. Me₂amd is N,N'-dimethylacetamidinate. This slab ends otherwise than ZrF₄'s of the same face, with two terminal F on the site for one, so their difference isn't the element's.", "r²SCAN+rVV10": -0.58, "HSE06-D3(BJ)": -0.64, "rev-vdW-DF2": -0.45, "RPBE": 0.35, "ωB97M-V": -0.63}, {"member": "2", "note": "[Hf with 1 Me₂amd] + H(Me₂amd) → [Hf with 2 Me₂amd] + HF. Me₂amd is N,N'-dimethylacetamidinate. This slab ends otherwise than ZrF₄'s of the same face, with two terminal F on the site for one, so their difference isn't the element's.", "r²SCAN+rVV10": -0.03, "HSE06-D3(BJ)": -0.07, "rev-vdW-DF2": 0.08, "RPBE": 1.21, "ωB97M-V": -0.11}, {"member": "3", "note": "[Hf with 2 Me₂amd] + H(Me₂amd) → [Hf with 3 Me₂amd] + HF. Me₂amd is N,N'-dimethylacetamidinate. By a learned potential, the surface with 3 Me₂amd on its Hf atom and 3 F fewer is metastable by about 1.7 eV. This slab ends otherwise than ZrF₄'s of the same face, with two terminal F on the site for one, so their difference isn't the element's.", "r²SCAN+rVV10": 1.27, "HSE06-D3(BJ)": 1.25, "rev-vdW-DF2": 1.24, "RPBE": 2.33, "ωB97M-V": 1.23}], "agreement": {"margin": 0.03, "all methods but RPBE": {"on_each_member's_sign": {"agree": 2, "disagree": 1}, "on_each_pair's_order": {"agree": 3, "disagree": 0}}, "all methods": {"on_each_member's_sign": {"agree": 1, "disagree": 2}, "on_each_pair's_order": {"agree": 3, "disagree": 0}}, "HSE06-D3(BJ) against r²SCAN+rVV10": {"on_each_member's_sign": {"agree": 2, "disagree": 0, "too_close_to_tell": 1}, "on_each_pair's_order": {"agree": 3, "disagree": 0}, "mean_difference": -0.04, "mean_absolute_difference_as_percent_of_the_mean_size": 6.4, "mean_absolute_difference_in_changes_between_members_as_percent_of_their_mean_size": 2.2}, "rev-vdW-DF2 against r²SCAN+rVV10": {"on_each_member's_sign": {"agree": 2, "disagree": 0, "too_close_to_tell": 1}, "on_each_pair's_order": {"agree": 3, "disagree": 0}, "mean_difference": 0.07, "mean_absolute_difference_as_percent_of_the_mean_size": 14.4, "mean_absolute_difference_in_changes_between_members_as_percent_of_their_mean_size": 8.6}, "ωB97M-V against r²SCAN+rVV10": {"on_each_member's_sign": {"agree": 2, "disagree": 0, "too_close_to_tell": 1}, "on_each_pair's_order": {"agree": 3, "disagree": 0}, "mean_difference": -0.0567, "mean_absolute_difference_as_percent_of_the_mean_size": 9.0, "mean_absolute_difference_in_changes_between_members_as_percent_of_their_mean_size": 2.2}, "RPBE against r²SCAN+rVV10": {"on_each_member's_sign": {"agree": 1, "disagree": 1, "too_close_to_tell": 1}, "on_each_pair's_order": {"agree": 3, "disagree": 0}, "mean_difference": 1.08, "mean_absolute_difference_as_percent_of_the_mean_size": 171.8, "mean_absolute_difference_in_changes_between_members_as_percent_of_their_mean_size": 16.8}}}, {"quantity": "the energy for the atom to leave with its ligands, in eV", "methods_and_checks": ["A model of a step in thermal atomic layer etching. Materials and reagents are varied systematically, so this pair needn't be a known or workable etch. Each value is the energy of its equation's right side less the left, so a large positive one is a very unfavourable step. What isn't in square brackets is a gas. Each gas is the one written molecule, though some would condense or form dimers, as those of Al and Ga do strongly. Plane-wave PAW DFT, with no zero-point terms. Learned potentials proposed the structures, r²SCAN+rVV10 converged them, and any other method is a single point on those. RPBE has no dispersion term, so can put a state that dispersion binds, as it does a large adsorbed molecule, far too high. This sort missed our check against the temperatures at which chlorosilanes and TiCl₄ begin to etch fluoride powders, which tests only an order. Over 17 cases, the energy of an atom's whole removal from one flat face in r²SCAN+rVV10 put 28 of 38 like pairs (74%) in the measured order, where the mark was 75% and chance gives 50%. Those cases rest on seven slabs, and no other ligand or sort of surface was tested. With two or more ligands on the atom, one search alone can miss a far lower form. "], "members": [{"member": "1", "note": "[Hf with 1 Me₂amd] → [vacancy] + HfF₃(Me₂amd). This slab ends otherwise than ZrF₄'s of the same face, with two terminal F on the site for one, so their difference isn't the element's.", "r²SCAN+rVV10": 3.74, "HSE06-D3(BJ)": 3.57, "rev-vdW-DF2": 3.04, "RPBE": 1.27, "ωB97M-V": 3.73}, {"member": "2", "note": "[Hf with 2 Me₂amd] → [vacancy] + HfF₂(Me₂amd)₂. This slab ends otherwise than ZrF₄'s of the same face, with two terminal F on the site for one, so their difference isn't the element's.", "r²SCAN+rVV10": 4.21, "HSE06-D3(BJ)": 4.03, "rev-vdW-DF2": 3.43, "RPBE": 0.83, "ωB97M-V": 4.22}, {"member": "3", "note": "[Hf with 3 Me₂amd] → [vacancy] + HfF(Me₂amd)₃. By a learned potential, the surface with 3 Me₂amd on its Hf atom and 3 F fewer is metastable by about 1.7 eV. This slab ends otherwise than ZrF₄'s of the same face, with two terminal F on the site for one, so their difference isn't the element's.", "r²SCAN+rVV10": 3.54, "HSE06-D3(BJ)": 3.38, "rev-vdW-DF2": 2.8, "RPBE": -0.34, "ωB97M-V": 3.55}], "agreement": {"margin": 0.03, "all methods but RPBE": {"on_each_member's_sign": {"agree": 3, "disagree": 0}, "on_each_pair's_order": {"agree": 3, "disagree": 0}}, "all methods": {"on_each_member's_sign": {"agree": 2, "disagree": 1}, "on_each_pair's_order": {"agree": 2, "disagree": 1}}, "HSE06-D3(BJ) against r²SCAN+rVV10": {"on_each_member's_sign": {"agree": 3, "disagree": 0}, "on_each_pair's_order": {"agree": 3, "disagree": 0}, "mean_difference": -0.17, "mean_absolute_difference_as_percent_of_the_mean_size": 4.4, "mean_absolute_difference_in_changes_between_members_as_percent_of_their_mean_size": 3.0}, "rev-vdW-DF2 against r²SCAN+rVV10": {"on_each_member's_sign": {"agree": 3, "disagree": 0}, "on_each_pair's_order": {"agree": 3, "disagree": 0}, "mean_difference": -0.74, "mean_absolute_difference_as_percent_of_the_mean_size": 19.3, "mean_absolute_difference_in_changes_between_members_as_percent_of_their_mean_size": 11.9}, "ωB97M-V against r²SCAN+rVV10": {"on_each_member's_sign": {"agree": 3, "disagree": 0}, "on_each_pair's_order": {"agree": 3, "disagree": 0}, "mean_difference": 0.00333, "mean_absolute_difference_as_percent_of_the_mean_size": 0.3, "mean_absolute_difference_in_changes_between_members_as_percent_of_their_mean_size": 3.0}, "RPBE against r²SCAN+rVV10": {"on_each_member's_sign": {"agree": 2, "disagree": 1}, "on_each_pair's_order": {"agree": 2, "disagree": 1}, "mean_difference": -3.24, "mean_absolute_difference_as_percent_of_the_mean_size": 84.7, "mean_absolute_difference_in_changes_between_members_as_percent_of_their_mean_size": 210.4}}}, {"quantity": "the energy of the whole removal from this site, in eV", "methods_and_checks": ["A model of a step in thermal atomic layer etching. Materials and reagents are varied systematically, so this pair needn't be a known or workable etch. Each value is the energy of its equation's right side less the left, so a large positive one is a very unfavourable step. What isn't in square brackets is a gas. Each gas is the one written molecule, though some would condense or form dimers, as those of Al and Ga do strongly. Plane-wave PAW DFT, with no zero-point terms. Learned potentials proposed the structures, r²SCAN+rVV10 converged them, and any other method is a single point on those. RPBE has no dispersion term, so can put a state that dispersion binds, as it does a large adsorbed molecule, far too high. This sort missed our check against the temperatures at which chlorosilanes and TiCl₄ begin to etch fluoride powders, which tests only an order. Over 17 cases, the energy of an atom's whole removal from one flat face in r²SCAN+rVV10 put 28 of 38 like pairs (74%) in the measured order, where the mark was 75% and chance gives 50%. Those cases rest on seven slabs, and no other ligand or sort of surface was tested. With two or more ligands on the atom, one search alone can miss a far lower form. "], "members": [{"member": "1", "note": "[surface] + H(Me₂amd) → [vacancy] + HfF₃(Me₂amd) + HF. This slab ends otherwise than ZrF₄'s of the same face, with two terminal F on the site for one, so their difference isn't the element's.", "r²SCAN+rVV10": 3.15, "HSE06-D3(BJ)": 2.93, "rev-vdW-DF2": 2.59, "RPBE": 1.62, "ωB97M-V": 3.1}, {"member": "2", "note": "[surface] + 2 H(Me₂amd) → [vacancy] + HfF₂(Me₂amd)₂ + 2 HF. This slab ends otherwise than ZrF₄'s of the same face, with two terminal F on the site for one, so their difference isn't the element's.", "r²SCAN+rVV10": 3.6, "HSE06-D3(BJ)": 3.32, "rev-vdW-DF2": 3.06, "RPBE": 2.38, "ωB97M-V": 3.47}, {"member": "3", "note": "[surface] + 3 H(Me₂amd) → [vacancy] + HfF(Me₂amd)₃ + 3 HF. This slab ends otherwise than ZrF₄'s of the same face, with two terminal F on the site for one, so their difference isn't the element's.", "r²SCAN+rVV10": 4.2, "HSE06-D3(BJ)": 3.92, "rev-vdW-DF2": 3.66, "RPBE": 3.55, "ωB97M-V": 4.04}], "agreement": {"margin": 0.03, "all methods but RPBE": {"on_each_member's_sign": {"agree": 3, "disagree": 0}, "on_each_pair's_order": {"agree": 3, "disagree": 0}}, "all methods": {"on_each_member's_sign": {"agree": 3, "disagree": 0}, "on_each_pair's_order": {"agree": 3, "disagree": 0}}, "HSE06-D3(BJ) against r²SCAN+rVV10": {"on_each_member's_sign": {"agree": 3, "disagree": 0}, "on_each_pair's_order": {"agree": 3, "disagree": 0}, "mean_difference": -0.26, "mean_absolute_difference_as_percent_of_the_mean_size": 7.1, "mean_absolute_difference_in_changes_between_members_as_percent_of_their_mean_size": 5.7}, "rev-vdW-DF2 against r²SCAN+rVV10": {"on_each_member's_sign": {"agree": 3, "disagree": 0}, "on_each_pair's_order": {"agree": 3, "disagree": 0}, "mean_difference": -0.547, "mean_absolute_difference_as_percent_of_the_mean_size": 15.0, "mean_absolute_difference_in_changes_between_members_as_percent_of_their_mean_size": 1.9}, "ωB97M-V against r²SCAN+rVV10": {"on_each_member's_sign": {"agree": 3, "disagree": 0}, "on_each_pair's_order": {"agree": 3, "disagree": 0}, "mean_difference": -0.113, "mean_absolute_difference_as_percent_of_the_mean_size": 3.1, "mean_absolute_difference_in_changes_between_members_as_percent_of_their_mean_size": 10.5}, "RPBE against r²SCAN+rVV10": {"on_each_member's_sign": {"agree": 3, "disagree": 0}, "on_each_pair's_order": {"agree": 3, "disagree": 0}, "mean_difference": -1.13, "mean_absolute_difference_as_percent_of_the_mean_size": 31.1, "mean_absolute_difference_in_changes_between_members_as_percent_of_their_mean_size": 83.8}}}, {"quantity": "the energy of the whole removal from the bulk crystal, in eV", "methods_and_checks": ["A model of a step in thermal atomic layer etching. Materials and reagents are varied systematically, so this pair needn't be a known or workable etch. Each value is the energy of its equation's right side less the left, so a large positive one is a very unfavourable step. What isn't in square brackets is a gas. Each gas is the one written molecule, though some would condense or form dimers, as those of Al and Ga do strongly. Plane-wave PAW DFT, with no zero-point terms. Learned potentials proposed the structures, r²SCAN+rVV10 converged them, and any other method is a single point on those. RPBE has no dispersion term, so can put a state that dispersion binds, as it does a large adsorbed molecule, far too high. This sort missed our check against the temperatures at which chlorosilanes and TiCl₄ begin to etch fluoride powders, which tests only an order. Over 17 cases, the energy of an atom's whole removal from one flat face in r²SCAN+rVV10 put 28 of 38 like pairs (74%) in the measured order, where the mark was 75% and chance gives 50%. Those cases rest on seven slabs, and no other ligand or sort of surface was tested. With two or more ligands on the atom, one search alone can miss a far lower form. "], "members": [{"member": "1", "note": "[Hf's share of the crystal] + H(Me₂amd) → HfF₃(Me₂amd) + HF.", "r²SCAN+rVV10": 2.92, "HSE06-D3(BJ)": 2.52, "rev-vdW-DF2": 2.22, "RPBE": 0.94, "ωB97M-V": 2.92}, {"member": "2", "note": "[Hf's share of the crystal] + 2 H(Me₂amd) → HfF₂(Me₂amd)₂ + 2 HF.", "r²SCAN+rVV10": 3.37, "HSE06-D3(BJ)": 2.91, "rev-vdW-DF2": 2.69, "RPBE": 1.71, "ωB97M-V": 3.3}, {"member": "3", "note": "[Hf's share of the crystal] + 3 H(Me₂amd) → HfF(Me₂amd)₃ + 3 HF.", "r²SCAN+rVV10": 3.97, "HSE06-D3(BJ)": 3.51, "rev-vdW-DF2": 3.29, "RPBE": 2.87, "ωB97M-V": 3.86}], "agreement": {"margin": 0.03, "all methods but RPBE": {"on_each_member's_sign": {"agree": 3, "disagree": 0}, "on_each_pair's_order": {"agree": 3, "disagree": 0}}, "all methods": {"on_each_member's_sign": {"agree": 3, "disagree": 0}, "on_each_pair's_order": {"agree": 3, "disagree": 0}}, "HSE06-D3(BJ) against r²SCAN+rVV10": {"on_each_member's_sign": {"agree": 3, "disagree": 0}, "on_each_pair's_order": {"agree": 3, "disagree": 0}, "mean_difference": -0.44, "mean_absolute_difference_as_percent_of_the_mean_size": 12.9, "mean_absolute_difference_in_changes_between_members_as_percent_of_their_mean_size": 5.7}, "rev-vdW-DF2 against r²SCAN+rVV10": {"on_each_member's_sign": {"agree": 3, "disagree": 0}, "on_each_pair's_order": {"agree": 3, "disagree": 0}, "mean_difference": -0.687, "mean_absolute_difference_as_percent_of_the_mean_size": 20.1, "mean_absolute_difference_in_changes_between_members_as_percent_of_their_mean_size": 1.9}, "ωB97M-V against r²SCAN+rVV10": {"on_each_member's_sign": {"agree": 3, "disagree": 0}, "on_each_pair's_order": {"agree": 3, "disagree": 0}, "mean_difference": -0.06, "mean_absolute_difference_as_percent_of_the_mean_size": 1.8, "mean_absolute_difference_in_changes_between_members_as_percent_of_their_mean_size": 10.5}, "RPBE against r²SCAN+rVV10": {"on_each_member's_sign": {"agree": 3, "disagree": 0}, "on_each_pair's_order": {"agree": 3, "disagree": 0}, "mean_difference": -1.58, "mean_absolute_difference_as_percent_of_the_mean_size": 46.2, "mean_absolute_difference_in_changes_between_members_as_percent_of_their_mean_size": 83.8}}}]}